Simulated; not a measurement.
{"formula": "CoI2", "space_group": "P-3m1", "property": "relaxed structure and ground state", "method": {"name": "BEEF-vdW", "program": "VASP 6.6.1", "in_general": "The crystal is relaxed with density functional theory in VASP, a plane-wave PAW code, using BEEF-vdW, a nonlocal van der Waals functional that was trained on molecules, solids and surfaces, with spin. DFT starts from a learned potential's guess (PET-MAD or PET-OMat) where that lies near the starting structure, and from the starting structure too where the guess goes far. A few collinear magnetic orders are tried wherever a moment survives, and the relaxation keeps the starting symmetry unless such an order lowers it. All this is at 0 K, for perfectly ordered crystals, without zero-point energy, spin–orbit coupling or a Hubbard U. VASP gives the energies, forces and stresses, and our own optimiser moves the atoms and the cell, with the stress corrected for the finite cutoff.", "caveats": ["Spin–orbit coupling, which is left out, may narrow or close this gap. In our tests on 207 iodides, pooled over methods from PBE and r²SCAN to hybrids and G₀W₀, it took 0.2 eV off the gap in the median, and up to 0.5."]}, "caution": "Some of these results are doubtful; see the notes after them.", "structure": {"cell": {"a": 4.096, "c": 7.008}, "sites": [["Co", "1a", 0, 0, 0], ["I", "2d", "1/3", "2/3", 0.22]], "relaxed_in": "BEEF-vdW", "starting_structure": "a calculated one from the Materials Project", "before_relaxation": {"space_group": "P-3m1", "cell": {"a": 3.892, "c": 6.634}, "sites": [["Co", "1a", 0, 0, 0], ["I", "2d", "1/3", "2/3", 0.2228]]}}, "values": {"volume_Å3_per_atom": 33.94, "density_g_per_cm3": 5.1, "formation_energy_eV_per_atom": -0.043, "band_gap_eV": 0.36, "least_direct_gap_eV": 0.44, "magnetic_order": "antiferromagnetic", "net_spin_moment_μB_per_formula_unit": 0.0, "largest_atomic_spin_moment_μB": 2.38}, "measured": ["Measured at an unlisted temperature: a = 3.960 Å and c = 6.650 Å (Wyckoff, Crystal Structures, volume 1, 1963; COD 9009100). The relaxed volume is 12.8% larger. Only the cell is compared, since that entry's coordinates are uncertain."], "notes_on_the_results": {"notes": ["Relaxed CoI₂: space group P-3m1, 3 atoms in the primitive cell, 33.94 Å³ per atom, 5.10 g/cm³", "Neighbours: Co has 6 I at 2.82 Å [CoI₆ octahedron, angles 87 to 93°]. I has 3 Co at 2.82 Å.", "The strongest bonds, judged by their lengths, form layers, and the shortest contact between those is I–I at 4.58 Å.", "Formation energy: −0.043 eV per atom, from ferromagnetic hcp Co (space group P6_3/mmc) and solid I₂ (space group Cmce).", "Magnetism: antiferromagnetic, with no net moment. Spins are opposed in 2/3 of the Co–Co pairs at 4.10 Å. The spins form (110) layers 2.0 Å apart, two up and two down. The moments within atomic spheres, whose radii are about 0.4 of each atom's shortest bond and so grow with it, are Co ±2.38, I ±0.05 μB.", "This is the lowest state found from 23 collinear starts. On one structure close to the final one, rougher runs with fewer k-points give the states these energies in meV per Co, by the share of Co–Co pairs that are opposed: this order (2/3 at 4.10 Å, none at 7.01 Å and 1/3 at 7.09 Å), −16.2; 2/3 at 4.10 Å, none at 7.01 Å and 2/3 at 7.09 Å, −8.3; 2/3 at 4.10 Å, all at 7.01 Å and 2/3 at 7.09 Å, −7.7; none at 4.10 Å, all at 7.01 Å and none at 7.09 Å, −5.9; parallel, 0. With each relaxed and with the full k-points, this state lies 16.2 meV per Co below parallel spins.", "The starting symmetry leaves electrons in a partly filled degenerate level, which this order's lower symmetry splits. Parallel spins weren't found with the same distortion, so the small difference between the two may hold more than a coupling of the spins, and isn't counted as one.", "This order strains the crystal by up to 0.4% and shifts atoms by up to 0.01 Å, which is averaged out in the structure above.", "Band gap (BEEF-vdW): 0.36 eV, indirect. The least direct gap is 0.44 eV. That is in the zone of the magnetic cell, which is 4 times as large as the crystal's primitive cell and folds its bands. Spin–orbit coupling, which is left out, may narrow or close this gap. In our tests on 207 iodides, pooled over methods from PBE and r²SCAN to hybrids and G₀W₀, it took 0.2 eV off the gap in the median, and up to 0.5."]}, "run_times": {"this_calculation": ["VASP, BEEF-vdW single point, 29 runs (light settings): from 11 s (3 atoms, 196 k-points) to 7.0 min (12 atoms, 48 k-points, spin-polarised) on 16 vCPUs, summing to 58 min.", "The learned potential PET-OMat, finite-difference Hessian to precondition DFT's relaxation, 12 runs: from 8 s (3 atoms) to 14 s (12 atoms) on 4 vCPUs, summing to 2.2 min.", "VASP, BEEF-vdW relaxation, 12 runs (spin-polarised): from 1.9 min (3 atoms, 243 k-points, 3 steps) to 42 min (12 atoms, 54 k-points, 7 steps) on 16 vCPUs, summing to 3.0 h.", "VASP, BEEF-vdW single point with band energies (12 atoms, 72 k-points, bands at 164 k-points, spin-polarised): 40 min on 16 vCPUs (AMD EPYC).", "Together these used 74 vCPU-hours."]}}